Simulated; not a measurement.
{"formula": "La5As2O10Br", "space_group": "C2/m", "property": "electric field gradients and quadrupole couplings", "method": {"name": "r²SCAN", "program": "dft", "known_error": "In our tests on 74 crystals, 83 quadrupole couplings of various elements lay typically 10% from the measured ones, and within 25% four times in five, though small ones can be far off."}, "notes": ["The gradients are for atoms at rest. Vzz is the tensor's principal value of largest size. A coupling is the size of eQVzz/h, for the isotope's tabulated quadrupole moment Q (Stone, IAEA, INDC(NDS)-0833, 2021). A site's number counts its element's sites in the structure's order.", "The remaining notes are on the crystal's structure and ground state.", "The gap in r²SCAN is typically 20 to 30% too narrow, by our tests."], "caution": "Some of these results are doubtful; see the notes after them.", "values": {"sites": {"La1": {"Vzz_1e21_V_per_m2": -6.9, "asymmetry": 0.33, "isotope": "139La", "quadrupole_coupling_size_MHz": 34.4, "highest_NQR_line_MHz": 7.28}, "La2": {"Vzz_1e21_V_per_m2": 13.1, "asymmetry": 0.24, "isotope": "139La", "quadrupole_coupling_size_MHz": 65.3, "highest_NQR_line_MHz": 13.9}, "La3": {"Vzz_1e21_V_per_m2": -11.3, "asymmetry": 0.75, "isotope": "139La", "quadrupole_coupling_size_MHz": 56.1, "highest_NQR_line_MHz": 11.3}, "As": {"Vzz_1e21_V_per_m2": -25.5, "asymmetry": 0.18, "isotope": "75As", "quadrupole_coupling_size_MHz": 192, "highest_NQR_line_MHz": 96.3}, "O1": {"Vzz_1e21_V_per_m2": 8.4, "asymmetry": 0.06, "isotope": "17O", "quadrupole_coupling_size_MHz": 5.2, "highest_NQR_line_MHz": 1.56}, "O2": {"Vzz_1e21_V_per_m2": 0.65, "asymmetry": 0.93, "isotope": "17O", "quadrupole_coupling_size_MHz": 0.403, "highest_NQR_line_MHz": 0.108}, "O3": {"Vzz_1e21_V_per_m2": 9.05, "asymmetry": 0.09, "isotope": "17O", "quadrupole_coupling_size_MHz": 5.6, "highest_NQR_line_MHz": 1.68}, "Br": {"Vzz_1e21_V_per_m2": 7.75, "asymmetry": 0.74, "Vzz_axis": "at 75° to its shortest bond (to O)", "isotope": "79Br", "quadrupole_coupling_size_MHz": 57.9, "highest_NQR_line_MHz": 31.4}}}, "structure": {"cell": {"a": 12.78, "b": 5.786, "c": 9.343, "beta": 117.5}, "sites": [["La", "2a", 0, 0, 0], ["La", "4i", 0.25, 0, 0.8683], ["La", "4i", 0.4971, 0, 0.7072], ["As", "4i", 0.2187, 0, 0.3849], ["O", "4i", 0.3557, 0, 0.3829], ["O", "8j", 0.1197, 0.2548, 0.9166], ["O", "8j", 0.1435, 0.2313, 0.2471], ["Br", "2c", 0, 0, 0.5]], "relaxed_in": "r²SCAN", "starting_structure": "a guess, made by putting other elements into another crystal's structure, and relaxing or resizing it with learned potentials"}, "ground_state": {"method": "r²SCAN", "program": "dft", "energy_above_hull_meV_per_atom": 0, "magnetic_order": "none"}, "notes_on_the_results": {"notes": ["By Löwdin's projections, Br's p orbital along the axis of Vzz holds 1.79 electrons, and the two across it 1.83 each on average. These counts move charge from anions to cations, so they compare only between sites with like neighbours, and to about 0.03 electron. In our tests an imbalance of under 0.2 electron followed the gradient poorly.", "Where the asymmetry is near 1, Vzz's sign and axis say little."]}, "run_times": {"this_property": ["r²SCAN single point with electric field gradients (18 atoms, 162 k-points): 6 s on 16 vCPUs (AMD EPYC).", "r²SCAN single point (18 atoms, 162 k-points): 22 s on 16 vCPUs (Intel Xeon).", "Together these used 7.5 vCPU-minutes."]}}